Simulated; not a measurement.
{"formula": "InGaF6", "space_group": "R-3", "property": "Seebeck coefficient against doping and temperature", "of": {"carriers": "electrons"}, "method": {"name": "Boltzmann equation at a constant relaxation time, on HSE06's bands with spin–orbit coupling, as our own script fitted them to its levels and r²SCAN's", "program": "The DFT code and BoltzTraP2 26.3.1", "known_error": "In our only tests with gaps over 1 eV in r²SCAN, on three oxides and TiCoSb, whose gaps reach 2.2 eV, it fell short of all 14 measured coefficients, typically by a third."}, "notes": ["BoltzTraP2 interpolated the bands from 137 k-points that symmetry leaves distinct, and misses further points near the edges by about 2 meV.", "Each mass is that of one parabolic band with as many electrons and the same conductivity or Seebeck coefficient.", "The values without an axis are for grains of all orientations side by side.", "While one sign of carrier conducts, the coefficient depends on how the relaxation time changes with energy, and not on its length. The second set of values has scattering in proportion to the density of states, which in doped crystals missed measurements by more, nearly always falling short, and sometimes had the wrong sign.", "The highest power factor is sought among the dopings of 10¹⁷ to 10²¹ per cm³ that give the coefficient the carriers' own sign, and leave the Fermi level within 0.5 eV of the gap.", "Doping only moves the Fermi level in the static crystal's bands, which is crude at 10²¹ per cm³. Phonon drag and polarons are left out, and whether the crystal can be so doped or so heated isn't calculated.", "The remaining notes are on the crystal's structure and ground state.", "The gap of a halide in r²SCAN is typically 25 to 35% too narrow, by our tests."], "caution": "Some of these results are doubtful; see the notes after them.", "structure": {"cell": {"a": 5.102, "c": 13.812}, "sites": [["In", "3a", 0, 0, 0], ["Ga", "3b", 0, 0, 0.5], ["F", "18f", 0.0191, 0.3793, 0.246]], "relaxed_in": "r²SCAN", "starting_structure": "a calculated one from the Alexandria database"}, "values": {"net_doping_per_cm3": [1e+18, 1e+19, 1e+20, 1e+21], "seebeck_coefficient_microvolt_per_K": {"300 K": [-406, -215, -69, null], "600 K": [-496, -300, -126, null], "900 K": [-549, -352, -168, null]}, "seebeck_coefficient_with_scattering_by_density_of_states_microvolt_per_K": {"300 K": [-357, -173, -46, null], "600 K": [-449, -255, -91, null], "900 K": [-501, -305, -127, null]}, "seebeck_coefficient_by_axis_microvolt_per_K": {"a": {"300 K": [-406, -215, -69, null], "600 K": [-496, -300, -126, null], "900 K": [-549, -352, -168, null]}, "c": {"300 K": [-406, -215, -70, null], "600 K": [-496, -300, -126, null], "900 K": [-549, -352, -168, null]}}, "conductivity_over_relaxation_time_1e18_per_ohm_m_s": {"300 K": [0.055, 0.55, 5.3, null], "600 K": [0.054, 0.54, 5.3, null], "900 K": [0.053, 0.53, 5.2, null]}, "conductivity_over_relaxation_time_by_axis_1e18_per_ohm_m_s": {"a": {"300 K": [0.053, 0.53, 5.1, null], "600 K": [0.052, 0.52, 5.1, null], "900 K": [0.051, 0.51, 5.0, null]}, "c": {"300 K": [0.059, 0.59, 5.8, null], "600 K": [0.058, 0.58, 5.7, null], "900 K": [0.057, 0.57, 5.6, null]}}, "fermi_level_above_the_conduction_band_bottom_eV": {"300 K": [-0.06, 0.01, 0.15, null], "600 K": [-0.17, -0.04, 0.13, null], "900 K": [-0.3, -0.12, 0.11, null]}, "conductivity_mass_in_electron_masses": {"300 K": [0.51, 0.51, 0.53, null], "600 K": [0.52, 0.52, 0.53, null], "900 K": [0.53, 0.53, 0.54, null]}, "seebeck_mass_in_electron_masses": {"300 K": [0.51, 0.51, 0.51, null], "600 K": [0.51, 0.51, 0.52, null], "900 K": [0.51, 0.51, 0.52, null]}, "highest_power_factor_over_relaxation_time_1e10_W_per_m_K2_s": {"300 K": 3.0, "600 K": 8.3, "900 K": 15}, "doping_at_that_power_factor_per_cm3": {"300 K": 3e+19, "600 K": 9e+19, "900 K": 2e+20}, "seebeck_coefficient_at_that_power_factor_microvolt_per_K": {"300 K": -129, "600 K": -130, "900 K": -133}, "gap_of_these_bands_eV": 6.98}, "ground_state": {"method": "r²SCAN", "program": "dft", "energy_above_hull_meV_per_atom": 0, "magnetic_order": "none"}, "notes_on_the_results": {"notes": ["The bands are r²SCAN's, corrected by a fit to HSE06's own levels at 53 k-points. Near the edges the fit misses a point that is left out of it by about 8 meV, on average.", "The bands have a gap of 6.98 eV, against a gap of 5.53 eV in r²SCAN with spin–orbit coupling.", "Within 0.3 eV of their bottom, the conduction bands have minima at Γ (one valley). Near the valence band's top the fit misses one of HSE06's own levels by 28 meV.", "A null Seebeck coefficient at one doping is where the Fermi level would lie over 0.5 eV beyond the gap, which wasn't calculated."]}, "run_times": {"this_property": ["r²SCAN+SOC single point with band energies, 3 runs (8 atoms, 98 k-points): from 5 s (bands at 27 k-points) to 12 s (bands at 74 k-points) on 16 vCPUs (AMD EPYC), summing to 24 s.", "r²SCAN+SOC single point with band energies (8 atoms, 98 k-points, bands at 14 k-points): 9 s on 4 vCPUs (AMD EPYC).", "Gaussian-process model of a hybrid's correction to the bands, 3 runs: 2 s each on 4 vCPUs (Intel Xeon), summing to 6 s.", "HSE06+SOC single point with band energies, 2 runs (8 atoms, 4×4×4 k-mesh, light settings): 37 s (bands at 17 k-points) and 58 s (bands at 22 k-points) on 16 vCPUs (AMD EPYC).", "BoltzTraP2, band interpolation and Boltzmann transport (8 atoms, 11 bands, 137 irreducible k-points): 12 s on 4 vCPUs (Intel Xeon).", "BoltzTraP2, band interpolation and search for valleys (8 atoms, 11 bands, 137 irreducible k-points): 4 s on 4 vCPUs (Intel Xeon).", "Together these used 34 vCPU-minutes."]}}